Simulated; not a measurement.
{"formula": "Ca4AsNSe", "space_group": "I4mm", "property": "surface energy and band edges", "of": {"face": "(0 0 1)", "terminations": ["Ca, with As at 0.36 Å beneath it as cut", "Ca, with Se at 0.35 Å beneath it as cut"]}, "method": {"name": "r²SCAN on a slab", "program": "dft"}, "notes": ["The cut breaks 4.7 Ca–As (2.96 Å) and 4.7 Ca–Se (2.95 Å) bonds per nm², for the two new faces together.", "The slab's two sides differ, so its energy and stress are their means, and any pair of numbers is in the order of the terminations.", "The slab is bare and stoichiometric. A learned potential (PET-OMat) chose its cut.", "The remaining notes are on the crystal's structure and ground state.", "The gap in r²SCAN is typically 20 to 30% too narrow, by our tests."], "caution": "Some of these results are doubtful; see the notes after them.", "values": {"mean_surface_energy_J_per_m2": null, "ionisation_energy_eV": null, "electron_affinity_eV": null}, "structure": {"cell": {"a": 4.637, "c": 15.121}, "sites": [["Ca", "2a", 0, 0, 0], ["Ca", "2a", 0, 0, 0.3279], ["Ca", "4b", 0, 0.5, 0.1597], ["As", "2a", 0, 0, 0.5237], ["N", "2a", 0, 0, 0.1725], ["Se", "2a", 0, 0, 0.8047]], "relaxed_in": "r²SCAN", "starting_structure": "a calculated one from the Alexandria database", "slab": {"atoms": 21, "thickness_A": 22.7, "surface_cell": {"a": 4.64, "b": 4.64, "gamma": 90.0}}}, "ground_state": {"method": "r²SCAN", "program": "dft", "energy_above_hull_meV_per_atom": 34, "magnetic_order": "none"}, "notes_on_the_results": {"notes": ["Those differ slightly, which adds to the error of any difference between the runs, and can by itself fail a check.", "As cut, the slab has an electric field inside, from a polar cut or from charge that passes between its sides, and it wasn't relaxed. Another termination of this face needn't have one. Such a field tilts a slab's levels, and makes its energy depend on its thickness. So its figures are unreliable, and none is given as a value."], "on_the_method": {"known_error": "None applies, since it gives no value."}}, "run_times": {"this_property": ["The learned potential PET-OMat, first guess at the structure, which DFT may not use (7 atoms): 7 s on 4 vCPUs (Intel Xeon).", "The learned potential PET-OMat, screening and relaxations of candidate slabs, 5 runs (at most 128 atoms): from 24 s (1 face) to 2.7 min (14 faces) on 16 vCPUs, summing to 5.5 min.", "r²SCAN single point (21 atoms, 25 k-points, cell with vacuum): 48 s on 4 vCPUs (Intel Xeon).", "r²SCAN single point (21 atoms, 144 k-points, cell with vacuum): 40 s on 16 vCPUs (AMD EPYC).", "r²SCAN single point, 11 runs: from 8 s (7 atoms, 96 k-points) to 1.7 min (7 atoms, 1,260 k-points) on 4 vCPUs (Intel Xeon), summing to 6.0 min.", "r²SCAN single point, 20 runs: from 15 s (28 atoms, 12 k-points, cell with vacuum) to 7.6 min (84 atoms, 36 k-points, cell with vacuum) on 16 vCPUs, summing to 50 min.", "r²SCAN relaxation in a fixed cell, 10 runs (cell with vacuum): from 29 s (42 atoms, 6 k-points, 5 steps) to 5.8 min (84 atoms, 16 k-points, 5 steps) on 16 vCPUs, summing to 22 min.", "r²SCAN single point with band energies, 4 runs (cell with vacuum): from 52 s (42 atoms, 12 k-points, bands at 20 k-points) to 9.3 min (84 atoms, 36 k-points, bands at 14 k-points) on 16 vCPUs (AMD EPYC), summing to 20 min.", "r²SCAN single point with band energies, 2 runs (7 atoms, bands at 1 k-point): 6 s (75 k-points) and 7 s (147 k-points) on 4 vCPUs (Intel Xeon).", "HSE06 single point with band energies (7 atoms, 147 k-points, bands at 1 k-point): 36 s on 16 vCPUs (AMD EPYC).", "HSE06 single point, 4 runs (cell with vacuum): from 34 s (28 atoms, 4 k-points) to 5.3 min (56 atoms, 6 k-points) on 16 vCPUs (AMD EPYC), summing to 12 min.", "Together these used 30 vCPU-hours.", "These runs were for 7 cuts of its faces together."]}}